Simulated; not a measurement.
{"formula": "LiTa3O8", "space_group": "C2/c", "property": "point defect", "of": {"defect": "O vacancy", "site": ["O", "8f", 0.1461, 0.0491, 0.0639]}, "method": {"name": "r²SCAN supercell at one k-point, searched from several starting structures in PBEsol, corrected for its size, and set against HSE06's band edges, with the energies of the states that are stable or nearly so from a larger supercell of 192 atoms", "program": "VASP 6.6.1, with our DFT code for the band edges and the permittivity, and pydefect 0.10.1 for the correction", "known_error": "Seven anion vacancies' levels were 0.6 eV from measured ones on average; formation energies were 0.5 eV off for Schottky and Frenkel pairs, nearly all in halides, and a like calculation of neutral oxygen vacancies was 0.8 eV off; those tests had no larger supercell."}, "notes": ["The remaining notes are on the crystal's structure and ground state.", "In a wide-gap oxide of Ti, V, Nb, Ta, Mo or W, the gap in r²SCAN is typically 0 to 15% below the measured edge of absorption, by our tests."], "caution": "Some of these results are doubtful; see the notes after them.", "values": {"host_band_gap_eV": 4.94, "stable_charges": [2, 1, 0], "further_charges_may_be_stable": true, "transition_levels": [{"charges": "+2/+1", "above_valence_band_eV": 3.76, "below_conduction_band_eV": 1.18}, {"charges": "+1/0", "above_valence_band_eV": 3.94, "below_conduction_band_eV": 1.0}], "formation_energy_with_fermi_level_at_valence_band_top_eV": {"+2": -5.83, "+1": -2.08, "0": 1.87}, "formation_energy_with_fermi_level_in_mid_gap_eV": -0.89, "growth_for_these_energies": {"favours_the_defect": "most", "chemical_potentials_from_elements_at_0_K_eV": {"O": -4.19}, "in_equilibrium_with": ["solid LiTaO₃ from the Materials Project", "solid LiTa₄O₈ (structure by analogy)"]}, "opposite_growth": {"chemical_potentials_from_elements_at_0_K_eV": {"O": -1.1}, "in_equilibrium_with": ["O₂ gas at 1000 K and 1 bar"], "adds_to_formation_energy_eV": 3.09}, "unpaired_electrons": {"+2": 0, "+1": 1, "0": 0}, "capture_of_a_carrier": {"charge_before": 1, "captures": "hole", "zero_phonon_line_eV": 3.76, "relaxation_energy_eV": 1.41, "mean_phonon_energy_meV": 59, "huang_rhys_factor": 24.1, "classical_barrier_to_nonradiative_capture_eV": 0.97, "emission_peak_if_radiative_eV": 2.34, "emission_width_at_300_K_eV": 0.75}}, "structure": {"cell": {"a": 9.429, "b": 11.565, "c": 5.045, "beta": 90.95}, "sites": [["Li", "4e", 0, 0.1571, 0.25], ["Ta", "4e", 0, 0.6692, 0.25], ["Ta", "8f", 0.2406, 0.0868, 0.7463], ["O", "8f", 0.1167, 0.197, 0.6048], ["O", "8f", 0.1166, 0.3219, 0.0754], ["O", "8f", 0.1325, 0.4365, 0.5817], ["O", "8f", 0.1461, 0.0491, 0.0639]], "relaxed_in": "r²SCAN", "starting_structure": "a calculated one from the Materials Project"}, "ground_state": {"method": "r²SCAN", "program": "our DFT code", "energy_above_hull_meV_per_atom": 0, "magnetic_order": "none"}, "notes_on_the_results": {"notes": ["Charges from +2 to 0 were calculated, in a supercell of 96 atoms whose images lie 10.1 Å apart. There, at one mean-value k-point, away from Γ, VASP relaxed 18 defect structures with PBEsol, and then, with r²SCAN, the best at each charge that the defect held. A relaxation stops, often at its first step in the second functional, once it is predicted to gain under 4 meV more in the first or 8 meV in the second, and that gain is counted. One that runs out of steps may have up to 50 meV left. The size correction (after Kumagai and Oba) uses a static permittivity of 24 to 30 by axis. Each of three sites of O had its own search through the charges. The numbers here are for the site O4, on which the defect costs least in r²SCAN, to within 0.1 eV, in mid-gap. Of the four sites that O has, only three were calculated.", "Aligned by the mean electrostatic potential, HSE06's valence-band top lies 0.70 eV below r²SCAN's, and its conduction-band bottom 0.33 eV above r²SCAN's, whose gap is 3.91 eV with the supercell's settings. These values leave out spin–orbit coupling, which narrows the ground state's gap by 0.03 eV. Unless it is said below, a deep level stays put while those edges move, so its depth changes by that edge's shift.", "With r²SCAN, VASP also relaxed the states that are stable or nearly so in a larger supercell, of 192 atoms whose images lie 13.7 Å apart, and corrected them likewise. That changed their energies by +0.09 eV at +2, +0.02 eV at +1 and 0.00 eV at 0. The results include those changes, while the structures, the relaxation that follows a capture and any other state's energy are the first cell's. Counting from the valence-band top, the first cell alone gave (+2/+1) at 3.82 eV; (+1/0) at 3.96 eV.", "At a charge of +2, its 2 nearest Ta (at first 1.90 to 2.02 Å away) move about 0.35 Å outwards, and its nearest Li (at first 2.09 Å away) moves about 0.45 Å outwards. At a charge of +1, with one unpaired electron and 68% of the atoms' spin on two Ta, its 2 nearest Ta (at first 1.90 to 2.02 Å away) move about 0.15 Å outwards, and its nearest Li (at first 2.09 Å away) moves about 0.4 Å outwards. At a charge of 0, its 2 nearest Ta (at first 1.90 to 2.02 Å away) move about 0.05 Å inwards, and its nearest Li (at first 2.09 Å away) moves about 0.35 Å outwards.", "At a charge of +1 the defect can capture a hole from the valence-band top, which frees 3.76 eV. The atoms then move, by 4.8 amu^½ Å in mass-weighted distance, and give 1.41 eV to phonons, so the emission peaks at 2.34 eV. Of that relaxation, 0.35 eV is the correction for the cell's size, mostly for the ions' polarisation beyond it. The motion and its forces are only those within the cell. By the forces that set off that motion, the phonons' mean energy is 59 meV, and so the Huang–Rhys factor is 24. That makes the band 0.68 eV wide at half its height in the cold, and 0.75 eV at 300 K. The two states' parabolas cross 0.97 eV up, which is the classical barrier to capture without light. Any error in HSE06's gap passes into these energies. Stiff modes rule the phonons' mean energy, so the Huang–Rhys factor is a lower bound. The hole is taken from its band's edge, though by this method it first traps itself in this crystal, by 0.77 eV, which would lower the zero-phonon line by as much. In our tests in GaN, this method's emission peaks were 0.15 to 0.9 eV too low.", "No run was made at a negative charge, since the search stops where PBEsol shows no level of the defect's own for more electrons, so such a state isn't ruled out.", "The levels on the other sites are only for information, and are from r²SCAN's energies in the first supercell, counted from HSE06's valence-band top. On O2 it costs 0.08 eV more in mid-gap, and has (+2/+1) at 4.08 eV; (+1/0) at 4.48 eV. On O1 it costs 0.61 eV more in mid-gap, and has (+2/0) at 3.86 eV. Another site is within 0.1 eV of the cheapest somewhere in the gap, and its donor and deepest levels may differ from the reported site's by over 0.25 eV, so the real crystal may have both sites' levels.", "O₂ is taken as no richer than at 1000 K and 1 bar, and all else is at 0 K. With the Fermi level less than 2.92 eV above the valence-band top its energy is below zero, so it would form until it had pushed the Fermi level back.", "The charge +1 is stable by only 0.09 eV, which is within this method's error, so it may not be stable at all. An element's sites are numbered in the order in which the structure lists them. In such a compound of Ta, HSE06's gap may be too wide as well as too narrow, and the levels' depths err with it. The edges' error also passes into the formation energies of charged states, and of those with a shallow or localised carrier."]}, "run_times": {"this_property": ["Our DFT code, r²SCAN single point (24 atoms, 36 k-points): 7 s on 4 vCPUs (AMD EPYC 9R45).", "Our DFT code, HSE06 single point with band energies (24 atoms, 24 k-points, bands at 6 k-points): 64 s on 16 vCPUs (AMD EPYC).", "Our DFT code, r²SCAN single point with band energies (24 atoms, 90 k-points, bands at 4 k-points): 7 s on 16 vCPUs (AMD EPYC).", "Our DFT code, r²SCAN DFPT Γ-point phonons, permittivity and Born charges with their ground state (24 atoms, 36 k-points, further k-points of its own for the field's response): 52 s on 16 vCPUs (AMD EPYC).", "pydefect, finite-size charge corrections, 22 runs: 2 to 3 s each on 4 vCPUs, summing to 48 s.", "Its runs, timed or not, include those on the perfect crystal, and any on an element, but not those behind its hull of competing phases."]}}